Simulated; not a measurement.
{"formula": "Mg4CrRh5", "space_group": "P4/mmm", "property": "magnetic moments under pressure", "method": {"name": "r²SCAN, from cells of slightly less and more volume with the shape and atoms relaxed, at 0 K", "program": "dft", "known_error": "In our tests of r²SCAN on three strongly magnetic metals, the net moment's fall with pressure was within 12% of the measured one in two of them, but three times too small in YFe₂, and in 29 crystals whose d ln m/d ln V was 1 or more, another meta-GGA found no magnetic order in half, and typically differed by a factor of two in the rest."}, "notes": ["The remaining notes are on the crystal's structure and ground state.", "r²SCAN puts the magnetic metals Cr, Fe and Co too low in energy beside many of their compounds, so one that has been made can seem unstable, most of all where that element is among its competing phases.", "r²SCAN can give a metal moments that are too large, or that the real one lacks, and can choose the wrong order."], "structure": {"cell": {"a": 3.066, "c": 15.426}, "sites": [["Mg", "2g", 0, 0, 0.1997], ["Mg", "2g", 0, 0, 0.3994], ["Cr", "1a", 0, 0, 0], ["Rh", "1d", 0.5, 0.5, 0.5], ["Rh", "2h", 0.5, 0.5, 0.0929], ["Rh", "2h", 0.5, 0.5, 0.298]], "relaxed_in": "r²SCAN", "starting_structure": "a calculated one from the Alexandria database"}, "values": {"log_moment_slope_with_log_volume": 0.84, "hydrostatic_bulk_modulus_GPa": 138}, "ground_state": {"method": "r²SCAN", "program": "dft", "energy_above_hull_meV_per_atom": 17, "magnetic_order": "antiferromagnetic"}, "notes_on_the_results": {"notes": ["With 2% less and more volume (steps of 0.02 in ln V), and the shape and atoms relaxed, in the same magnetic order, the pressure changes by +2.88 and −2.62 GPa, which is a bulk modulus of 138 GPa. Each 1% of volume changes a by 0.32% and c by 0.36%.", "The integral of the spin density's size, which is 0.33 μB per atom, changes by −1.66% when squeezed and by +1.68% when stretched, so d ln m/d ln V is 0.84."]}, "run_times": {"this_property": ["r²SCAN relaxation in a fixed cell, 6 runs (20 atoms, 288 k-points, spin-polarised): from 45 s (1 step) to 85 s (3 steps) on 16 vCPUs (AMD EPYC), summing to 6.7 min."]}}